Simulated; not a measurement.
{"formula": "ScMg5Cu6", "space_group": "Cmmm", "property": "optical response and colour of a metal", "method": {"name": "r²SCAN", "program": "dft", "known_error": "In our tests on 21 metals, its reflectance near 633 nm missed the measured one by 4 percentage points in the median, but by 19 to 28 in copper, TiN and AuAl₂, and in an earlier test by 38 in VN."}, "notes": ["The spectrum is that of independent particles, without local fields or spin–orbit coupling. The free electrons' damping isn't calculated, but taken as 0.1 eV. The transitions between bands are smeared by 0.1 eV, and their lifetimes, which would smooth peaks and dips, are left out.", "A reflectance is a flat surface's at normal incidence, and the colour is that of its mirror reflection in daylight. They and ε are means over polarisations. The film is free-standing and has that mean ε, and the sunlight is AM1.5G. The sphere is far smaller than the wavelength, and a value for a range is a mean over photon energy.", "r²SCAN puts the filled d bands of Cu too high, so any transitions from them begin too low, in a true metal by some tenths of an eV.", "The lowest plasmon is taken as the first energy at which ε₁ rises through zero with an ε₂ under 2, or under 5 if that zero is sharp. The strongest peak of energy loss can lie far higher. Over 8 eV ε₁ often grazes zero, so the plasmon can be many eV wide, and another zero could have counted. Its energy hasn't been tested against measurement."], "values": {"unscreened_plasma_energy_of_free_electrons_eV": 5.38, "least_unscreened_plasma_energy_over_polarisations_eV": 4.69, "polarisation_of_plasmon_and_onset": "along c", "lowest_plasmon_eV": 12.61, "interband_onset_eV": null, "reflectance_percent": {"450 nm": 68, "550 nm": 75, "633 nm": 76, "650 nm": 76}, "permittivity_at_633_nm": {"ε1": -18, "ε2": 16}, "interband_ε2": {"0.5 eV": 126, "0.75 eV": 62, "1 eV": 47, "1.25 eV": 36, "1.5 eV": 24, "2 eV": 15, "3 eV": 7.3, "5 eV": 4.6}, "plasmonic_quality_−ε1/ε2_at_633_nm": 1.2, "colour_CIELAB": {"L*": 89, "a*": -1, "b*": 6, "C*": 6}, "sunlight_absorbed_by_an_opaque_piece_percent": 23, "daylight_through_a_10_nm_film_percent": 28, "width_of_hyperbolic_range_eV": 0.0, "absorption_of_a_small_sphere_in_water_um2_per_um3": {"400 to 700 nm": 18, "700 to 1350 nm": 2.7}, "mean_interband_ε2_from_800_to_2500_nm": 52}, "structure": {"cell": {"a": 4.456, "b": 13.293, "c": 6.3}, "sites": [["Sc", "2a", 0, 0, 0], ["Mg", "2d", 0, 0, 0.5], ["Mg", "4i", 0, 0.3302, 0], ["Mg", "4j", 0, 0.3368, 0.5], ["Cu", "4l", 0, 0.5, 0.2437], ["Cu", "8n", 0, 0.1666, 0.257]], "relaxed_in": "r²SCAN", "starting_structure": "a calculated one from the Alexandria database"}, "ground_state": {"method": "r²SCAN", "program": "dft", "energy_above_hull_meV_per_atom": 69, "magnetic_order": "none"}, "notes_on_the_results": {"notes": ["The free electrons' plasma energy is 5.38 eV (5.6 along a, 4.7 along b and 5.8 along c). The plasmon is given for light polarised along c, where the crystal conducts best. With the transitions between bands, the lowest plasmon lies at 12.61 eV, where that polarisation's ε₁ rises through zero and ε₂, with the free electrons' part, is 0.68.", "For light polarised along c, the ε₂ of the transitions between bands is already over 1 at 0.3 eV, the lowest energy that is looked at, so no onset is given. A clear window, in which it stays under 1 just above the plasmon, is looked for only where the plasmon lies under 5 eV.", "At 633 nm, by axis, ε is −14 + 19i along a, −20 + 17i along b and −20 + 11i along c. Depending on the polarisation, it reflects 70% along a, 77% along b and 82% along c, a contrast of 12 points.", "The absorption of a small sphere of it in water has no strong, clear peak between 0.5 and 5 eV, but rises to 113 μm² per μm³ by 5 eV. The sphere's plasmon needs ε₁ near −3.5 and a small ε₂.", "The remaining notes are on the crystal's structure and ground state.", "The crystal's relaxation began in space group P2/m with 12 atoms in the primitive cell, and ended within 0.03 Å of the higher symmetry of space group Cmmm."]}, "run_times": {"this_property": ["r²SCAN single point with independent-particle optics (12 atoms, 300 k-points, 75-point k-mesh for the optics, 152 bands, k·p interpolation between the k-points): 45 s on 16 vCPUs (AMD EPYC)."]}}